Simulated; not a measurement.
{"formula": "FeRhIr", "space_group": "I4mm", "property": "electric field gradients and quadrupole couplings", "method": {"name": "r²SCAN", "program": "dft", "known_error": "These runs use the DFT code's usual PAW data, as the ground state did."}, "notes": ["The gradients are for atoms at rest. Vzz is the tensor's principal value of largest size. A coupling is the size of eQVzz/h, for the isotope's tabulated quadrupole moment Q (Stone, IAEA, INDC(NDS)-0833, 2021).", "Spin–orbit coupling is left out, which can move the gradients at and beside Ir. In our tests it moved some heavy elements' by next to nothing, and Bi's in Bi₂Se₃ by over half.", "The gradients are those of the magnetic state, whose order, uneven filling of the orbitals or slight distortion can give a site a gradient or an asymmetry that the structure's symmetry forbids. Where it makes a site's atoms differ, the largest is given. An NQR line leaves out the hyperfine field of that order, which would split it.", "The remaining notes are on the crystal's structure and ground state.", "r²SCAN puts the magnetic metals Cr, Fe and Co too low in energy beside many of their compounds, so one that has been made can seem unstable, most of all where that element is among its competing phases.", "r²SCAN can give a metal moments that are too large, or that the real one lacks, and can choose the wrong order."], "caution": "Some of these results are doubtful; see the notes after them.", "structure": {"cell": {"a": 2.721, "c": 10.856}, "sites": [["Fe", "2a", 0, 0, 0], ["Rh", "2a", 0, 0, 0.337], ["Ir", "2a", 0, 0, 0.6595]], "relaxed_in": "r²SCAN", "starting_structure": "a calculated one from the Alexandria database"}, "values": {"sites": {"Fe": {"Vzz_1e21_V_per_m2": -2.16, "asymmetry": 0.61}, "Rh": {"Vzz_1e21_V_per_m2": -0.96, "asymmetry": 0.63}, "Ir": {"Vzz_1e21_V_per_m2": 3.97, "asymmetry": 0.28, "Vzz_axis": "along c", "isotope": "191Ir", "quadrupole_coupling_size_MHz": 78.3, "highest_NQR_line_MHz": 39.7}}}, "ground_state": {"method": "r²SCAN", "program": "dft", "energy_above_hull_meV_per_atom": 84, "magnetic_order": "antiferromagnetic"}, "notes_on_the_results": {"notes": ["By Löwdin's projections in the DFT code, Ir's d orbitals hold 7.97 electrons, and dxy + dx²−y² − (dxz + dyz)/2 − dz² is −0.08, with z along the axis of Vzz. These counts move charge from anions to cations, so they compare only between sites with like neighbours, and to about 0.03 electron. A positive imbalance makes Vzz more positive, but uneven p orbitals, which aren't counted, often outweigh it.", "The gradient at Ir is less sure than the known error says.", "At Fe and Rh, a coarser mesh of k-points may change the gradient by up to a quarter, or by 0.04 × 10²¹ V/m² where it is small."]}, "run_times": {"this_property": ["r²SCAN single point with electric field gradients (6 atoms, 4,992 k-points, spin-polarised): 52 s on 16 vCPUs (Intel Xeon).", "r²SCAN single point with electric field gradients on a coarser k-mesh as a check (6 atoms, 2,304 k-points, spin-polarised): 1.9 min on 4 vCPUs (Intel Xeon).", "r²SCAN single point (6 atoms, 1,200 k-points, spin-polarised): 29 s on 16 vCPUs (Intel Xeon).", "Together these used 29 vCPU-minutes."]}}